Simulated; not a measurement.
{"formula": "Tl2CaPaS4", "space_group": "P2/m", "property": "band gap", "method": {"name": "HSE06, without phonons or spin–orbit coupling", "program": "dft", "known_error": "We have no test on such magnets, and in our tests on four magnetic dioxides of actinides HSE06 missed the measured gap by 0.3 eV on average."}, "notes": ["Whether the gap is direct is judged in the zone of the magnetic cell, which is twice as large as the crystal's primitive cell and folds its bands.", "Spin–orbit coupling, which is left out, may narrow or close this gap.", "In our tests on 202 insulators with thallium, it took 0.15 eV off the gap in the median, and up to 1.0.", "HSE06 with spin–orbit coupling isn't set up here for magnets.", "The remaining notes are on the crystal's structure and ground state.", "Few compounds of Pa have been made, so a missing competing phase is likelier than usual.", "A partly filled 5f shell has several states in r²SCAN, and a calculation can end in one that is up to 0.1 eV per atom above the lowest, with another gap and another ranking of the magnetic orders.", "r²SCAN puts the filled 5f levels of protactinium too high and the empty ones too low, which can close a gap.", "r²SCAN+rVV10 can give a metal moments that are too large, or that the real one lacks, and can choose the wrong order."], "caution": "The crystal's structure or ground state is in some doubt; see the notes after the results.", "values": {"band_gap_eV": 0.94, "gap_type": "indirect, but nearly direct", "least_direct_gap_eV": 0.96, "band_gap_with_spin_orbit_eV": null, "sizes_of_the_largest_moments_within_atomic_spheres_μB": {"Pa": 0.84}}, "structure": {"cell": {"a": 7.023, "b": 4.032, "c": 7.813, "beta": 107.08}, "sites": [["Tl", "1a", 0, 0, 0], ["Tl", "1e", 0.5, 0.5, 0], ["Ca", "1f", 0, 0.5, 0.5], ["Pa", "1g", 0.5, 0, 0.5], ["S", "2m", 0.2485, 0, 0.7004], ["S", "2n", 0.2741, 0.5, 0.2964]], "relaxed_in": "r²SCAN+rVV10", "starting_structure": "a calculated one from the Alexandria database"}, "ground_state": {"method": "r²SCAN+rVV10", "program": "dft", "energy_above_hull_meV_per_atom": 30, "band_gap_eV": 0.0, "band_gap_with_spin_orbit_eV": 0.0, "magnetic_order": "antiferromagnetic", "kind_of_order_is_decided_in_this_method": false}, "notes_on_the_results": {"notes": ["The structure was relaxed as a metal's, since r²SCAN+rVV10 leaves it no gap.", "The remaining notes are on the crystal's structure and ground state.", "The ground state's moments on protactinium are the spins alone, without the orbital moments that spin–orbit coupling brings. The real moments on protactinium, and their order, may be quite different, or they may vanish.", "The magnetic order is undecided, since the lowest states are too close to rank with confidence.", "Spin–orbit coupling takes the ground state's density of states at the Fermi level from 0.23 to 0.50 per eV per atom."]}, "run_times": {"this_property": ["HSE06 single point with band energies, 4 runs (16 atoms, 40 k-points, spin-polarised): from 14 min to 24 min (both of those: bands at 7 k-points) on 32 vCPUs (Intel Xeon), summing to 67 min.", "PBEsol+U single point, 3 runs (16 atoms, 8 k-points, spin-polarised): 13 to 93 s each on 4 vCPUs (Intel Xeon), summing to 2.4 min.", "PBEsol+U search for the lowest filling of the orbitals (16 atoms, 8 k-points, spin-polarised, light settings): 2.4 min on 4 vCPUs (Intel Xeon).", "Together these used 36 vCPU-hours."]}}